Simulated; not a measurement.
{"formula": "La3Ir4Ga7", "space_group": "C2/m", "property": "Mössbauer parameters", "of": {"nucleus": "193Ir"}, "method": {"name": "r²SCAN", "program": "dft", "known_error": "These runs use's own PAW data, which differ from the ground state's."}, "notes": ["Spin–orbit coupling is left out, which can move the gradients at and beside Ir. In our tests it moved some heavy elements' by next to nothing, and Bi's in Bi₂Se₃ by over half."], "values": {"sites": {"Ir1": {"isomer_shift_mm_per_s": 0.78, "quadrupole_splitting_mm_per_s": 5.94, "Vzz_1e21_V_per_m2": 37.9, "asymmetry": 0.31, "Vzz_axis": "at 81° to its shortest bond (to Ga)"}, "Ir2": {"isomer_shift_mm_per_s": 0.81, "quadrupole_splitting_mm_per_s": -3.05, "Vzz_1e21_V_per_m2": -19.2, "asymmetry": 0.41, "Vzz_axis": "at 26° to its shortest bond (to Ga)"}}, "mean_isomer_shift_mm_per_s": 0.79}, "structure": {"cell": {"a": 16.186, "b": 4.302, "c": 9.334, "beta": 123.49}, "sites": [["La", "2a", 0, 0, 0], ["La", "4i", 0.3057, 0, 0.2855], ["Ir", "4i", 0.1108, 0, 0.8372], ["Ir", "4i", 0.3412, 0, 0.7116], ["Ga", "2c", 0, 0, 0.5], ["Ga", "4i", 0.1638, 0, 0.4321], ["Ga", "4i", 0.3309, 0, 0.9758], ["Ga", "4i", 0.4937, 0, 0.7045]], "relaxed_in": "r²SCAN", "starting_structure": "a calculated one from the Alexandria database"}, "ground_state": {"method": "r²SCAN", "program": "dft", "energy_above_hull_meV_per_atom": 94, "magnetic_order": "none"}, "notes_on_the_results": {"notes": ["The parameters are for atoms at rest. Velocities are for the γ ray of 73 keV. The splitting has the sign of eQVzz, for the ground level's tabulated quadrupole moment Q of +751 mb (Stone, IAEA, INDC(NDS)-0833, 2021). A site's number counts its element's sites in the structure's order.", "By Löwdin's projections in the DFT code, Ir1's d orbitals hold 8.11 electrons, and dxy + dx²−y² − (dxz + dyz)/2 − dz² is −0.09, with z along the axis of Vzz; Ir2's d orbitals hold 8.12 electrons, and dxy + dx²−y² − (dxz + dyz)/2 − dz² is +0.06, with z along the axis of Vzz. These counts move charge from anions to cations, so they compare only between sites with like neighbours, and to about 0.03 electron. A positive imbalance makes Vzz more positive, but uneven p orbitals, which aren't counted, often outweigh it.", "The isomer shift is against Ir metal, from the density at the nucleus by a straight line that is fitted to the measured shifts of 7 sites. So few sites make the known error itself unsure, and five of them are complex ions, which we calculated in salts of our own choice."]}, "run_times": {"this_property": ["r²SCAN single point with electric field gradients (14 atoms, 675 k-points): 63 s on 16 vCPUs (Intel Xeon).", "r²SCAN single point with electric field gradients on a coarser k-mesh as a check (14 atoms, 360 k-points): 1.7 min on 4 vCPUs (Intel Xeon).", "r²SCAN single point (14 atoms, 360 k-points): 23 s on 16 vCPUs (AMD EPYC).", "Together these used 30 vCPU-minutes."]}}